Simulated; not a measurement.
{"formula": "BaRhIn2", "space_group": "Cmcm", "property": "orbital make-up of the electronic states", "method": {"name": "r²SCAN, with Löwdin's projections of the states", "program": "our DFT code", "known_error": "In our tests on 61 crystals, our DFT code and VASP agreed within 0.05 eV on a centre and 1 point on a share nine times in ten, but another choice of orbitals often changes a share by 10 to 60% of itself, and typically moves a centre by 0.1 eV, or by 0.3 for an early metal's d and 0.7 for a metal's p."}, "notes": ["Our DFT code projects the states on free atoms' orbitals, made orthogonal by Löwdin's method, and our own script averages over energy, so counts and shares are approximate.", "A shell's centre is the mean energy of the middle 80% of its filled states, over all its element's atoms, and its marks are the means around their 10% and 90% points. Its count includes its share of the bonds, so a formally empty shell has one too.", "Energies are from the Fermi level, and states are counted down to −12 eV, or −17 for Ba 5p, In 5s and In 5p. A shell may have gaps between its marks, so its centre is a mean and needn't be a level. Weight in a distant band can pull a mark far out, and the centre too.", "Densities of states are of both spins, and are converged to about 5%, except beside narrow peaks and in dips. Those at the Fermi level are averaged over about 0.1 eV, so beside a steep edge they take in its tail.", "The rest of the states lies in shells that aren't named, such as most elements' outer s, or in no orbital, as between the atoms. Most metals' empty p shells aren't projected on, so their neighbours' counts and shares take in part of that weight.", "The empty d shell of Ba is projected on for the shares, and not for the counts.", "The d shell of Ba is wide enough to take in part of the neighbours' states, so its weight at the Fermi level can be too high.", "These states are calculated without spin–orbit coupling, which would split Ba 5p and In 5p."], "values": {"filled_shells": {"Ba 5p": {"electrons_per_atom": 5.9, "centre_eV": -13.67, "lower_mark_eV": -14.0, "upper_mark_eV": -13.1}, "Rh 4d": {"electrons_per_atom": 8.6, "centre_eV": -1.91, "lower_mark_eV": -3.2, "upper_mark_eV": -0.9}, "In 5s": {"electrons_per_atom": 1.3, "centre_eV": -5.59, "lower_mark_eV": -7.6, "upper_mark_eV": -2.1}, "In 5p": {"electrons_per_atom": 2.2, "centre_eV": -2.46, "lower_mark_eV": -7.2, "upper_mark_eV": -0.4}}, "states_at_the_fermi_level_per_eV_per_atom": 0.45, "mean_states_per_eV_per_atom_in_ranges_from_the_fermi_level": {"−1.5 to 0 eV": 0.7, "−0.3 to 0 eV": 0.52, "0 to 0.3 eV": 0.46, "0 to 1.5 eV": 0.47}, "shares_at_the_fermi_level_percent": {"In 5p": 47, "Rh 4d": 25, "Ba 5d": 17, "In 5s": 5, "the rest": 7}, "states_at_the_fermi_level_per_eV_per_atom_of_its_element": {"Ba 5d": 0.3, "Rh 4d": 0.45, "In 5s": 0.044, "In 5p": 0.42}}, "structure": {"cell": {"a": 4.532, "b": 11.576, "c": 7.99}, "sites": [["Ba", "4c", 0, 0.0486, 0.25], ["Rh", "4c", 0, 0.7856, 0.25], ["In", "8f", 0, 0.3316, 0.0556]], "relaxed_in": "r²SCAN", "starting_structure": "a calculated one from the Materials Project"}, "ground_state": {"method": "r²SCAN", "program": "our DFT code", "energy_above_hull_meV_per_atom": 0, "magnetic_order": "none"}, "notes_on_the_results": {"notes": ["Within 1.5 eV of the Fermi level the density of states, per eV and atom and averaged over about 0.1 eV, is highest (0.95) at the lower end of that range. Within 1.5 eV of the Fermi level it is lowest (0.36) at +1.45 eV."]}, "run_times": {"this_property": ["Our DFT code, r²SCAN single point with density of states, 2 runs (8 atoms, 405 k-points, 2,304-point k-mesh for the density of states): 29 to 37 s each on 16 vCPUs (AMD EPYC).", "Of these, the runs added for the analysis of the shells used 7.7 vCPU-minutes.", "Of these, the runs added for the analysis of the Fermi level used 9.9 vCPU-minutes."]}}